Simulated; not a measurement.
{"formula": "RbUO3Br", "space_group": "P2_1/m", "property": "effective masses", "method": {"name": "r²SCAN without spin–orbit coupling or phonons, as the bare bands' conductivity masses, averaged over each edge's carriers at 300 K", "program": "The DFT code and BoltzTraP2 26.3.1"}, "notes": ["A carrier's mass is the harmonic mean over directions.", "The distance to the next band is the least at one k-point, among the states within 0.1 eV of the edge.", "Values are capped at 50 mₑ. A heavier mass is only rough, and the interpolation's noise can make it far too light.", "In reality an actinide's 5f bands are much changed by spin–orbit coupling and by correlation, which are left out, so the figures for any edge that is made of them are only a rough guide.", "Coordinates of k are in the reciprocal axes of the conventional cell.", "The remaining notes are on the crystal's structure and ground state.", "Where empty 5f levels set the gap, that in r²SCAN can be far narrower than a hybrid functional's, and we haven't tested it against measurement.", "With spin–orbit coupling a gap in r²SCAN is usually too narrow, so it needn't be nearer the real one than the gap without."], "caution": "Some of these results are doubtful; see the notes after them.", "structure": {"cell": {"a": 7.366, "b": 4.17, "c": 9.058, "beta": 104.08}, "sites": [["Rb", "2e", 0.1319, 0.25, 0.2419], ["U", "2e", 0.3943, 0.25, 0.8331], ["O", "2e", 0.1645, 0.25, 0.8765], ["O", "2e", 0.548, 0.25, 0.0823], ["O", "2e", 0.6148, 0.25, 0.7777], ["Br", "2e", 0.7575, 0.25, 0.4224]], "relaxed_in": "r²SCAN", "starting_structure": "a calculated one, made by putting other elements into a structure from the Materials Project or the Crystallography Open Database and relaxing it with the learned potential PET-OMat"}, "values": {"electron_mass_mₑ": 22, "electron_masses_by_direction_mₑ": {"along b": 7.5, "along [101]": "over 50", "at 13° from [10−1]": "over 50"}, "electron_density_of_states_mass_mₑ": 20, "effective_density_of_conduction_states_at_300_K_per_cm3": 2.2e+21, "conduction_bottom_at": "zone-boundary point k = (0.5, 0, −0.5)", "distance_to_the_next_conduction_band_eV": 0.0, "hole_mass_mₑ": 5.2, "hole_masses_by_direction_mₑ": {"along b": 2.6, "at 2° from a": 5.7, "at 2° from the normal to the ab plane": 49}, "hole_density_of_states_mass_mₑ": 5.5, "effective_density_of_valence_states_at_300_K_per_cm3": 3.2e+20, "valence_top_at": "zone-boundary point k = (0, 0, 0.5)", "distance_to_the_next_valence_band_eV": 0.13}, "ground_state": {"method": "r²SCAN", "program": "dft", "energy_above_hull_meV_per_atom": 0, "magnetic_order": "none"}, "notes_on_the_results": {"notes": ["The conduction band comes within 0.02 eV of its bottom at the zone-boundary point k = (0, 0, 0.5) too.", "Electrons, whose edge lies at the zone-boundary point k = (0.5, 0, −0.5): 7.45 mₑ along b, 1000 along [101] and 9400 at 13° from [10−1], with a harmonic mean of 22.2. Their band comes within 0.02 eV of that edge at the zone-boundary point k = (0, 0, 0.5), where the gap counts as direct. Their density-of-states mass, with all bands and valleys, is 20.0 mₑ. At the edge's own wavevector, the next band lies 0.06 eV higher. Among the states within 0.1 eV of the edge, that vertical distance falls to zero.", "HSE06 puts the conduction bottom at Γ, so the electrons' masses may differ from these.", "HSE06 puts the valence top at Γ, so the holes' masses may differ from these.", "With spin–orbit coupling the valence top is at Γ, so the holes' masses may differ from these."], "on_the_method": {"known_error": "We have no test on bands as narrow as its electrons' and holes', whose masses depend strongly on the functional, and whose real carriers often hop as small polarons."}}, "run_times": {"this_property": ["r²SCAN single point with band energies, 5 runs (12 atoms, 36 k-points): from 7 s (bands at 63 k-points) to 12 s (bands at 320 k-points) on 16 vCPUs, summing to 49 s.", "r²SCAN single point with band energies (12 atoms, 36 k-points, bands at 1 k-point): 11 s on 4 vCPUs (Intel Xeon).", "BoltzTraP2, band interpolation and Boltzmann transport (12 atoms, 9 bands, 381 irreducible k-points): 7 s on 4 vCPUs (AMD EPYC).", "Together these used 14 vCPU-minutes."]}}